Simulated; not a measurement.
{"formula": "La6FePd2", "space_group": "P2_1/c", "property": "magnetic ground state among collinear orders", "method": {"name": "r²SCAN", "program": "dft", "known_error": "On metals of V to Ni other than oxides and halides in our tests, it told rightly whether a magnet has a net moment or is an antiferromagnet in 82 of 96, made strong magnets' net moments 14% too large on average, and gave moments to 13 of 22 that have no magnetic order. Its competing phases and elements may have used any of our builds. Put on one zero, their energies agreed within 0.13 meV per atom in nine of ten, but about one magnetic run in fifty ended in another state."}, "notes": ["The moments are spins alone, and a site's is that within a sphere whose radius is about 0.4 of its atom's shortest bond.", "A label such as La2 counts that element's sites, in the structure's order.", "The polarisation is averaged over about 0.1 eV.", "Moments that are too large can reverse the polarisation's sign, as they do in iron.", "r²SCAN puts the magnetic metals Cr, Fe and Co too low in energy beside many of their compounds, so one that has been made can seem unstable, most of all where that element is among its competing phases.", "In our tests r²SCAN made most magnetic metals' net moments too large, a few by over half. A weak moment can be several times too large, and even a large one may not be real."], "caution": "Some of these results are doubtful; see the notes after them.", "structure": {"cell": {"a": 6.9, "b": 7.581, "c": 12.197, "beta": 120.74}, "sites": [["La", "4e", 0.1012, 0.0423, 0.2468], ["La", "4e", 0.2407, 0.6841, 0.0692], ["La", "4e", 0.367, 0.1722, 0.0594], ["Fe", "2a", 0, 0, 0], ["Pd", "4e", 0.3212, 0.1111, 0.7674]], "relaxed_in": "r²SCAN", "starting_structure": "a calculated one from the Alexandria database"}, "values": {"magnetic_order": "ferromagnetic", "kind_of_order_is_decided_in_this_method": false, "net_moment_μB_per_formula_unit": 1.07, "magnetisation_T": 0.046, "site_moments_μB": {"La2": 0.03, "Fe": 0.52}, "spin_polarisation_at_fermi_level_percent": 6, "list_of_orders": [{"order": "parallel spins", "energy_meV_per_magnetic_atom": 0}, {"order": "spins opposed in all of the Fe–Fe pairs at 7.18 Å (0.4 μB on Fe)", "energy_meV_per_magnetic_atom": 0.3}, {"order": "spins opposed in half of the Fe–Fe pairs at 7.18 Å (0.2 μB on Fe)", "energy_meV_per_magnetic_atom": 19.7}, {"order": "no moments", "energy_meV_per_magnetic_atom": 21}]}, "ground_state": {"method": "r²SCAN", "program": "dft", "energy_above_hull_meV_per_atom": 110}, "notes_on_the_results": {"notes": ["By their coarse meshes of k-points, the list's energies can be several meV off.", "The magnetic order is undecided, since the lowest states are too close to rank with confidence. One of them has opposed spins and no net moment, and the values are for another.", "This is the lowest state found from 12 collinear starts. The list's distances and energies, per Fe, are from rougher runs with fewer k-points, on the structure relaxed from parallel spins. With the full k-points, and relaxed only where that promised a gain, the best other state lies 0.9 meV per Fe higher."]}}